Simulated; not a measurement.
{"formula": "GaAlP2", "space_group": "R3m", "property": "vacancy", "of": {"defect": "P vacancy", "site": ["P", "3a", 0, 0, 0.6249], "charge": 0}, "method": {"name": "r²SCAN supercell, relaxed in a fixed cell", "program": "dft", "known_error": "In 25 pure metals the vacancy's energy was 0.3 eV from the measured one on average and up to 1.1 eV off, and five vacancies other than O's in compounds with a gap were 0.2 to 1.1 eV too low; no alloy or metallic compound was checked, and of magnetic compounds only two oxides, whose O vacancies were 0.3 and 0.9 eV too high."}, "notes": ["It is in a supercell of 64 atoms that repeats every 10.9 Å.", "In the compound the chemical potential of P is at most its element's, and wherever it is lower, the vacancy costs less by as much.", "Only the neutral defect was calculated, though in a crystal with a gap a charged one may cost less.", "An element's sites are numbered in the order in which the structure lists them.", "The remaining notes are on the crystal's structure and ground state.", "The gap in r²SCAN is typically 20 to 30% too narrow, by our tests."], "values": {"formation_energy_with_its_atom_put_in_its_element_eV": 4.25, "the_same_with_no_atom_moved_eV": 4.43, "element_as": "black P (space group Cmce; measured enthalpies usually start from red P or else from white P, which lies higher)", "change_of_net_moment_muB": 1.0}, "structure": {"cell": {"a": 3.866, "c": 18.936}, "sites": [["Ga", "3a", 0, 0, 0], ["Al", "3a", 0, 0, 0.4997], ["P", "3a", 0, 0, 0.125], ["P", "3a", 0, 0, 0.6249]], "relaxed_in": "r²SCAN", "starting_structure": "a guess, made by putting other elements into another crystal's structure, and relaxing or resizing it with learned potentials"}, "ground_state": {"method": "r²SCAN", "program": "dft", "energy_above_hull_meV_per_atom": 3, "magnetic_order": "none"}, "notes_on_the_results": {"notes": ["Of the sites that DFT relaxed, the cheapest is P2.", "Relaxing moves the nearest atoms: 3 Ga by 0.14 Å inwards on average; 1 Al by 0.25 Å inwards.", "The crystal's gap in r²SCAN is 1.88 eV, and the vacancy leaves 1.0 electrons in it, about 1.2 eV above the valence band (from 1.0 to 1.5 eV in this cell), and 2.0 empty states in it, about 1.4 eV above the valence band (from 1.0 to 1.9 eV in this cell).", "The final run's finer k-points raised the vacancy's energy by 0.12 eV, which is included. A learned potential (PET-OMat) gave DFT its first guesses, and found no other low minimum by pushing the atoms around this vacancy. Also relaxed: P1, 0.29 eV higher (its largest move is Al's 0.23 Å and its highest filled level lies about 1.0 eV above the valence band)."]}, "run_times": {"this_property": ["The learned potential PET-OMat, relaxations of a supercell with a vacancy (63 atoms, 2 defect positions): 34 s on 16 vCPUs (AMD EPYC).", "r²SCAN relaxation in a fixed cell, 5 runs (4 k-points): from 12 s (63 atoms, 4 steps) to 26 s (63 atoms, spin-polarised, 5 steps) on 16 vCPUs (AMD EPYC), summing to 84 s.", "r²SCAN single point, 7 runs (63 atoms, spin-polarised): from 16 s (4 k-points) to 62 s (3×3×3 k-mesh) on 16 vCPUs (AMD EPYC), summing to 2.8 min.", "r²SCAN single point, 2 runs (4 atoms): 5 s (64 k-points) and 6 s (432 k-points) on 4 vCPUs (AMD EPYC).", "Together these used 78 vCPU-minutes.", "Its runs, timed or not, include those on the perfect crystal, but not any shared ones behind its element's energy."]}}